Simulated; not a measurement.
{"title": "SF₄ breaking its S–F bond, on bare tetragonal SrTiO₃(001), SrO-ended", "sort": "an etchant's dissociation", "process": "chemical etching, by neutral molecules or atoms in a vacuum, with no ions, light or solvent", "equation": "the surface + SF₄(g) → F (on 2 Sr) + F (on 3 Sr and 1 Ti) + SF₂ (on 2 O and 2 Sr), with the surface's Ti57–O89, Sr81–O89 and Sr86–O89 parted, where F98 has taken O89's site", "notation": "A star marks an atom that is bound to the rest of the solid, a dot a dangling bond, and (g) one molecule or atom in the gas.", "surface": "bare tetragonal SrTiO₃(001), SrO-ended.", "molecules": ["SF₄, sulfur tetrafluoride"], "series": [{"series": "A molecule breaks one of its bonds on a bare surface (the surface: bare tetragonal SrTiO₃(001), SrO-ended)", "what_changes": "the etchant", "here": "SF₄"}, {"series": "A molecule breaks one of its bonds on a bare surface (the etchant: SF₄)", "what_changes": "the surface and its site", "here": "bare tetragonal SrTiO₃(001), SrO-ended"}], "method": {"slab": "The slab was cut from the bulk crystal, with 5 planes, of which the lowest 2 are held. Its back is bare and relaxed. For this record DFT relaxed all but the 40 held atoms of the slab's 96 (Sr₂₄Ti₁₆O₅₆), in a periodic cell of 11.00 by 11.00 Å at 90° (1.21 nm²) that is 25 Å high.", "dft": "Plane-wave PAW DFT, with a cutoff of 570 eV (around which the plane waves fade out), a 2×2 mesh of k-points shifted from Γ by 0.5 and 0.5 of a step, Gaussian smearing of 0.01 eV and a dipole correction. Each gas is one molecule in a box, at the same cutoff. Structures were converged on r²SCAN+rVV10's own forces, to 0.03 eV/Å unless a doubt says otherwise, by our optimiser, in which a learned potential only chooses the next point. Each energy is then a single point with a search for lower electronic states, magnetic ones included. The values in HSE06-D3(BJ), rev-vdW-DF2, RPBE and ωB97M-V are such single points on r²SCAN+rVV10's structures, and not those methods' own minima or saddles. RPBE has no dispersion term, so can put a state that dispersion binds, as it does a large adsorbed molecule, far too high.", "search": "Paths were searched with the potential PET-MAD (PET-MAD-S 1.6, learned from r²SCAN without spin), with D3(BJ) added. From 2 choices of reacting atoms it relaxed 103 poses with the bonds half made, tried to climb from 13 of them to saddles, and drove the bonds from 10 other starts, and found 10 paths, repeats included. 4 of the lowest paths were then tried in DFT. The record gives one that runs downhill from the gas if there is one, and otherwise the lowest, preferring those without side reactions. Each saddle has a negative curvature in DFT, and was followed down on both sides. A lower path, or another reaction altogether, may exist. Any barrier between the gas and the path's start wasn't searched for in DFT. Beside those counts, a second search from 28 new starts, with another learned potential, offered DFT two further paths. The lowest product was sought from poses of the whole gas, and then by 624 relaxations in another learned potential, with the fragments set down at random sites or as in like cases' products. DFT relaxed 4 of the forms that those searches gave. The times that are listed leave out those searches' runs on the potentials.", "zero_point_terms": "They are harmonic, from the vibrations of 12 atoms at and around the reacting bonds, with all the others held.", "warnings": "The optimiser's points go through the program's interface for dynamics, which can warn of a trajectory's energy whenever the search jumps to an unrelated structure. A real change of electronic state at a given structure shows against its single point, and is then listed as a doubt."}, "known_errors": ["This sort of step hasn't been checked against measurements. Where 17 saddles from the same search were set against experiments, mostly for small molecules on silicon and metals, r²SCAN+rVV10's energy from the gas was off by 0.38 eV on average (70% of their mean size), and too low in 16.", "In a random 44 steps with a whole barrier, a harder search from another seed moved that by a mean 0.04 eV (3%), and lowered no highest saddle by over 0.05 eV, but in two it found only a barrier 0.3 or 0.5 eV (5 or 48%) higher. Of eight with a partial or stray path, it lowered one by 1.05 eV (75% of those barriers' mean). Of 11 with no barrier, it gave a saddle in one. ", "Energies are electronic ones, extrapolated to no smearing, with no zero-point, thermal or entropy terms and no spin–orbit coupling. They hold for this slab and coverage, and the slab's size wasn't varied for this case.", "The usual search tries only some starts, at nearby pairs of sites, so for a dissociation it can miss a much easier route, such as an attack from another side or by a farther atom."], "doubts": ["This slab is the plain cut of the crystal's low-temperature form, and leaves out any reconstruction of the real face.", "Some of these results are doubtful; see the notes after them."], "reacting_bonds": {"mechanism_searched": "One S–F bond parts. The halves were drawn towards open atoms of the surface, but are free to end anywhere, or to part further.", "site_and_mechanism": "with F drawn to Sr and S to O", "bonds_to_break": ["F98–S97"], "pairs_that_the_search_drew_together": ["Sr81–F98", "O89–S97"]}, "outcome": "One saddle was found on the path. The lowest product found with no other bond of the gas parted, no halogen in an anion's site and no new bond between anions is F (on 2 Sr) + SF₃ (on 1 O and 3 Sr). DFT also met a lower product, in which F100 has taken O89's site, for a reaction energy of -4.46 eV in r²SCAN+rVV10.", "values": [{"quantity": "barrier, for a later part of the step", "definition": "The energy of the saddle less that of the path's start.", "eV": {"r²SCAN+rVV10": 0.02, "HSE06-D3(BJ)": 0.05, "rev-vdW-DF2": 0.02, "RPBE": 0.0, "ωB97M-V": 0.04}, "agreement": "The slab's 4 methods with dispersion span 0.03 eV.", "zero_point_term_to_add_eV": {"r²SCAN+rVV10": -0.01}}, {"quantity": "saddle's energy from the gas, for a later part of the step", "definition": "The energy of the saddle less that of the reactants apart. It's negative where the saddle lies below the gas's level.", "eV": {"r²SCAN+rVV10": -2.88, "HSE06-D3(BJ)": -2.66, "rev-vdW-DF2": -2.71, "RPBE": -2.05, "ωB97M-V": -2.63}, "agreement": "The slab's 4 methods with dispersion agree on the sign, and span 0.25 eV, or 9% of r²SCAN+rVV10's value. RPBE, without dispersion, has the same sign as r²SCAN+rVV10.", "zero_point_term_to_add_eV": {"r²SCAN+rVV10": 0.0}}, {"quantity": "reverse barrier, for a part of the step", "definition": "The energy of the saddle less that of the path's end.", "eV": {"r²SCAN+rVV10": 2.0, "HSE06-D3(BJ)": 2.11, "rev-vdW-DF2": 1.93, "RPBE": 2.01, "ωB97M-V": 2.11}, "agreement": "The slab's 4 methods with dispersion span 0.18 eV, or 9% of r²SCAN+rVV10's value.", "zero_point_term_to_add_eV": {"r²SCAN+rVV10": 0.0}}, {"quantity": "reaction energy", "definition": "The energy of the path's end less that of the reactants apart. It's negative where the step releases energy. The product is the minimum in which this path ends, and may not be the lowest.", "eV": {"r²SCAN+rVV10": -4.87, "HSE06-D3(BJ)": -4.77, "rev-vdW-DF2": -4.64, "RPBE": -4.06, "ωB97M-V": -4.74}, "agreement": "The slab's 4 methods with dispersion agree on the sign, and span 0.23 eV, or 5% of r²SCAN+rVV10's value. RPBE, without dispersion, has the same sign as r²SCAN+rVV10.", "zero_point_term_to_add_eV": {"r²SCAN+rVV10": 0.0}}, {"quantity": "reaction energy to the lowest product found, with no further reaction", "definition": "The energy of the same bond's splitting, to the lowest product of a separate search over sites and conformers, which a learned potential proposed and DFT relaxed. No path to that product was calculated. This case's series take this value. In it S97 is bonded to O95, F99, F101 and F100; F98 is bonded to Sr85 and Sr81. The lowest product also has Ti63–O95 parted, which its energy includes. The path's own product is lower, but has reacted further.", "eV": {"r²SCAN+rVV10": -3.94, "HSE06-D3(BJ)": -4.02, "rev-vdW-DF2": -3.8, "RPBE": -3.55, "ωB97M-V": -3.88}, "agreement": "The slab's 4 methods with dispersion agree on the sign, and span 0.22 eV, or 6% of r²SCAN+rVV10's value. RPBE, without dispersion, has the same sign as r²SCAN+rVV10."}], "notes": ["In the potential, 8 of the 10 paths that were found reached the product with no saddle."], "states": {"about": "All of these are r²SCAN+rVV10's, unless a key names another method. An atom's number is its place in the cell, and a bonded neighbour is any atom within about 1.3 times the sum of the covalent radii, which at a saddle can be a mere contact. Energies count from the surface before the step, with any arriving gas far away. An imaginary wavenumber is from DFT's curvature along a direction that the optimiser's model gave, so its size is a lower limit. A slab's gap and edges are those of the whole thin slab at its k-points, surface states and underside included, so they aren't the material's own. Those points omit Γ, so they can overstate even the slab's gap, and serve only to compare states. Where a molecule has no bound empty level, its LUMO is a state of its box. The dipole is the whole cell's, and is positive where its positive end is on top.", "in_order": [{"state": "the surface before the step", "is": "a minimum", "bonded_neighbours_Å": {"Sr81": "8 O at 2.56 to 2.76", "O89": "Ti57 1.92, Sr83 2.75, Sr86 2.76, Sr85 2.76, Sr81 2.76"}, "bader_charges_e": {"Sr81": 1.61, "O89": -1.39}, "gap_eV": {"r²SCAN+rVV10": 2.74, "HSE06-D3(BJ)": 3.88}, "band_edges_from_the_vacuum_eV": {"r²SCAN+rVV10": {"highest_filled": -4.13, "lowest_empty": -1.4}, "HSE06-D3(BJ)": {"highest_filled": -4.77, "lowest_empty": -0.89}}, "dipole_e_Å": 0.0}, {"state": "the arriving gas", "is": "a molecule of SF₄", "lengths_Å": {"F98–S97": 1.56}, "bonded_neighbours_Å": {"S97": "F98 1.56, F99 1.56, F101 1.66, F100 1.66", "F98": "S97 1.56"}, "bader_charges_e": {"S97": 2.69, "F98": -0.68}, "homo_lumo_gap_eV": {"r²SCAN+rVV10": 5.69, "HSE06-D3(BJ)": 7.04}}, {"state": "the path's start", "is": "a minimum", "energy_eV": -2.9, "lengths_Å": {"F98–S97": 1.8, "Sr81–F98": 2.56, "O89–S97": 1.56}, "bonded_neighbours_Å": {"Sr81": "F98 2.56, F101 2.68, O69 2.56, O66 2.62, O91 2.65, O74 2.72, O77 2.75, O93 2.83, O94 2.95, S97 3.53", "O89": "S97 1.56, Ti57 2.42, Sr83 2.61, Sr85 2.62", "S97": "O89 1.56, F99 1.74, F98 1.80, F100 1.83, F101 1.84, Sr85 3.38, Sr83 3.39, Sr86 3.52, Sr81 3.53", "F98": "S97 1.80, Sr81 2.56, Sr86 2.58"}, "bader_charges_e": {"Sr81": 1.65, "O89": -1.38, "S97": 2.23, "F98": -0.67, "sum over the atoms from the gas": -0.41}, "gap_eV": {"r²SCAN+rVV10": 2.72, "HSE06-D3(BJ)": 3.87}, "dipole_e_Å": -1.08}, {"state": "the saddle", "is": "a saddle", "energy_eV": -2.88, "lengths_Å": {"F98–S97": 2.04, "Sr81–F98": 2.47, "O89–S97": 1.54}, "imaginary_wavenumber_per_cm": 139, "bonded_neighbours_Å": {"Sr81": "F98 2.47, F101 2.76, O69 2.57, O66 2.64, O91 2.67, O74 2.71, O77 2.80, O93 2.85, O94 2.94, S97 3.60", "O89": "S97 1.54, Ti57 2.50, Sr83 2.62, Sr85 2.63", "S97": "O89 1.54, F99 1.69, F100 1.81, F101 1.81, F98 2.04, Sr85 3.36, Sr83 3.37, Sr86 3.59, Sr81 3.60", "F98": "S97 2.04, Sr81 2.47, Sr86 2.48"}, "bader_charges_e": {"Sr81": 1.66, "O89": -1.37, "S97": 2.24, "F98": -0.71, "sum over the atoms from the gas": -0.43}, "gap_eV": {"r²SCAN+rVV10": 2.72, "HSE06-D3(BJ)": 3.87}, "dipole_e_Å": -0.96}, {"state": "the path's end", "is": "a minimum", "energy_eV": -4.87, "lengths_Å": {"F98–S97": 4.44, "Sr81–F98": 2.59, "O89–S97": 1.49}, "bonded_neighbours_Å": {"Sr81": "O69 2.56, O66 2.57, O91 2.60, O94 2.68, O77 2.70, O74 2.71, O93 2.87, F98 2.59", "O89": "S97 1.49, Sr83 2.60, Sr85 2.62", "S97": "O89 1.49, O95 1.76, F99 1.78, F100 1.80, Sr83 3.23, Sr85 3.33, Sr87 3.42, Sr84 3.48", "F98": "Ti57 2.23, Sr86 2.58, Sr81 2.59, Sr83 3.08"}, "bader_charges_e": {"Sr81": 1.63, "O89": -1.38, "S97": 2.29, "F98": -0.86, "sum over the atoms from the gas": -0.72}, "gap_eV": {"r²SCAN+rVV10": 2.55, "HSE06-D3(BJ)": 3.7}, "dipole_e_Å": -1.43}]}, "structures": {"about": "Positions in Å of the reacting groups and the atoms that hold them, with the vacuum along +z. The minima and saddles are r²SCAN+rVV10's. The slab is periodic in its plane, so two bonded atoms may be printed a cell apart.", "the path's start": "Ti57 11.00 0.00 11.79; Sr81 13.85 0.05 13.80; Sr83 8.13 -0.05 13.74; Sr84 8.20 -5.51 13.64; Sr85 11.04 2.84 13.73; Sr86 10.92 -2.84 13.80; Sr87 16.51 2.79 13.65; O89 10.69 0.28 14.18; O95 8.22 2.79 13.82; S97 10.89 0.11 15.72; F98 12.13 -1.13 15.29; F99 11.43 -0.40 17.29; F100 9.77 -1.34 15.68; F101 12.32 1.26 15.63", "the saddle": "Ti57 11.00 0.00 11.78; Sr81 13.82 0.02 13.83; Sr83 8.11 -0.04 13.74; Sr84 8.20 -5.51 13.64; Sr85 11.03 2.87 13.73; Sr86 10.94 -2.81 13.83; Sr87 16.50 2.79 13.64; O89 10.65 0.32 14.23; O95 8.21 2.79 13.83; S97 10.78 0.21 15.76; F98 12.18 -1.18 15.22; F99 11.41 -0.39 17.21; F100 9.72 -1.25 15.73; F101 12.23 1.29 15.68", "the path's end": "Ti57 10.99 0.02 11.80; Sr81 13.79 -0.07 13.64; Sr83 8.16 -0.06 13.79; Sr84 8.30 -5.50 13.88; Sr85 10.99 2.94 13.93; Sr86 11.07 -2.77 13.66; Sr87 16.43 2.74 13.73; O89 9.32 1.59 15.43; O95 7.93 2.94 14.02; S97 8.21 2.54 15.71; F98 11.23 -0.22 14.00; F99 8.11 1.99 17.40; F100 6.79 1.43 15.51; F101 9.74 4.35 15.43"}, "notes_on_the_results": {"doubts": ["By the path's end, S97–F101 parted too. The search didn't ask for that, and the energies include it.", "The path starts from an adduct, with O89–S97 formed already. No saddle was located for that, and any adsorption energy may be an adduct's."]}, "run_times": ["search for the step's paths with the learned potential PET-MAD and D3(BJ) (101 atoms): 2,715 s on 16 vCPUs (AMD EPYC).", "starts for a second search with the learned potential PET-MAD and D3(BJ) (101 atoms): 426 s on 8 vCPUs (AMD EPYC).", "searches for saddles and their ends with a learned potential, and not DFT (101 atoms): 59 s on one shared H100.", "single points on a second search's paths with the learned potential PET-MAD and D3(BJ) (101 atoms): 119 s on 4 vCPUs (AMD EPYC).", "r²SCAN+rVV10 relaxation, with the learned potential PET-MAD choosing the steps, 5 runs (96 to 101 atoms): 88 to 189 s each on 16 vCPUs (AMD EPYC 9755, Intel Xeon 6975P-C).", "r²SCAN+rVV10 single point, with a search for lower electronic states, 8 runs (96 to 101 atoms): 176 to 593 s each on 16 vCPUs (AMD EPYC, AMD EPYC 9755, Intel Xeon 6975P-C, Intel Xeon Platinum 8375C).", "r²SCAN+rVV10 relaxation of a molecule in the DFT code, with the learned potential PET-MAD choosing the steps (5 atoms): 26 s on 8 vCPUs (AMD EPYC).", "r²SCAN+rVV10 single point of a molecule in the DFT code, with a search for lower electronic states (5 atoms): 24 s on 8 vCPUs (AMD EPYC).", "r²SCAN+rVV10 search for saddles and their ends in the DFT code, with the learned potential PET-MAD choosing the steps (101 atoms): 2,476 s on 16 vCPUs (Intel Xeon).", "rev-vdW-DF2 single point, with a search for lower electronic states, 2 runs (96 to 101 atoms): 112 to 196 s each on 16 vCPUs (AMD EPYC, Intel Xeon 6975P-C).", "RPBE single point, with a search for lower electronic states, 2 runs (96 to 101 atoms): 116 to 310 s each on 16 vCPUs (AMD EPYC, Intel Xeon Platinum 8488C).", "HSE06-D3(BJ) single point, with a search for lower electronic states (101 atoms): 31 s on one H100.", "ωB97M-V single point, with a search for lower electronic states (101 atoms): 78 s on one H100.", "rev-vdW-DF2 single point of a molecule in the DFT code, with a search for lower electronic states (5 atoms): 17 s on 8 vCPUs (AMD EPYC).", "RPBE single point of a molecule in the DFT code, with a search for lower electronic states (5 atoms): 8 s on 8 vCPUs (AMD EPYC).", "HSE06-D3(BJ) single point of a molecule in the DFT code, with a search for lower electronic states (5 atoms): 17 s on 8 vCPUs (AMD EPYC).", "ωB97M-V single point of a molecule in the DFT code, with a search for lower electronic states (5 atoms): 55 s on 8 vCPUs (AMD EPYC).", "HSE06-D3(BJ) single point, with a search for lower electronic states (96 atoms): 1,374 s on 16 vCPUs (AMD EPYC).", "a run of the DFT code that needed more memory (96 atoms): 5,654 s on 16 vCPUs (Intel Xeon).", "ωB97M-V single point, with a search for lower electronic states (96 atoms): 2,396 s on 32 vCPUs (Intel Xeon).", "rev-vdW-DF2 single points on 3 structures in the DFT code, with a search for lower electronic states (101 atoms): 864 s on 16 vCPUs (AMD EPYC).", "RPBE single points on 3 structures in the DFT code, with a search for lower electronic states (101 atoms): 901 s on 16 vCPUs (Intel Xeon).", "HSE06-D3(BJ) single points on 3 structures in the DFT code, with a search for lower electronic states (101 atoms): 90 s on one H100.", "ωB97M-V single points on 3 structures in the DFT code, with a search for lower electronic states (101 atoms): 274 s on one H100.", "r²SCAN+rVV10 force constants by finite differences in the DFT code, 4 runs (96 to 101 atoms): 1,160 to 2,608 s each on 16 vCPUs (AMD EPYC 9755).", "r²SCAN+rVV10 force constants by finite differences in the DFT code (5 atoms): 89 s on 8 vCPUs (AMD EPYC)."]}